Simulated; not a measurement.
{"formula": "InAs", "crystal": "InAs", "space_group": "F-43m", "property": "how much a point defect lowers the lattice thermal conductivity", "of": {"defect": "Cr on In's site", "site": "4a (0, 0, 0)", "charge": 1, "unpaired_electrons": 2, "guest's_distance_from_that_site_in_r²SCAN_Å": 0.0, "masses_amu": {"Cr": 52.0, "In": 114.8}, "1e20_per_cm3_as_percent_of_the_atoms": 0.29}, "series": ["Defects on In's site in InAs, at a charge of +1, as scatterers of heat", "Cr on In's site in InAs, at each charge, as a scatterer of heat", "Cr on In's site in different crystals, at a charge of +1, as a scatterer of heat"], "method": {"programs": "VASP 6.6.1 for the forces, phono3py 4.13 for three-phonon scattering and the Boltzmann equation, FourPhonon 1.3 for four-phonon scattering, and our own scripts for the sum over the three lowest branches, isotope scattering (by Tamura's formula), relaxations, force constants and T-matrix", "steps": ["The defect's spin and starting structure were taken from a separate search of ours in VASP, among several structures. By that search's energies in r²SCAN+rVV10, set against HSE06's band edges, this is its stable charge for Fermi levels from 0 to 0.24 eV above the valence-band top, in a gap of 0.43 eV.", "It was relaxed in r²SCAN in supercells of 64 and 216 sites, and from r²SCAN's structure in HSE06 and in PBEsol in 64, each at that method's own lattice constants, in a uniform background charge, with its spin held. Since one k-point can distort a defect in the small supercell, r²SCAN relaxed it there with 4 symmetric ones, and the force that one alone then leaves was taken out of the other two methods' relaxations. Its distances and stretching constants are given for the large supercell in r²SCAN, and for the small one in the other two. ", "In each of those, force constants were calculated for the guest and its first neighbours, and for any far-moved or spin-bearing atoms and their neighbours, by moves of ±0.02 Å, with symmetry used for equivalent atoms. In r²SCAN's small supercell that was done for the nearest 17 atoms, out to about the second neighbours, and every method takes the outer ones' part from there. HSE06 and PBEsol take the change from the small supercell to the large one from r²SCAN. Further out, to about 12 Å, the change in the force constants comes from the defect's strain and the pure crystal's third-order constants.", "Each phonon's rate of scattering is the T-matrix's, which holds to all orders for one defect in an endless crystal (after Mingo and others, 2010). It's averaged over the defect's orientations, multiplied by the concentration, and added to the phonon's other rates. A rate that is given for a frequency is a weighted mean over the phonons within about 12% of it, each scaled to it as the fourth power (or within about 20% and as the square, for the pure crystal's). So near a sharp resonance it can be far from the rate at that very frequency. Mass and bonds interfere, so their separate parts don't add up to the whole. A resonance here is a frequency at which one scattering channel's phase shift rises through an odd multiple of π/2, where that channel scatters as strongly as it can. It may be sharp or very broad, and is counted only if the shift goes on by at least 0.1π before it falls back. The shifts are found with the crystal's spectrum smoothed over about 0.2% of its highest frequency, so a resonance that needs a sharper feature of that spectrum, such as a flat band's edge, isn't counted. In 200 tests on coarser grids of frequencies and wavevectors, 96% gave the same result within 3%. In the others the lowest resonance moved by up to 60%, or was found on only one grid.", "The pure crystal was relaxed in each method, at 0 K and with no thermal expansion. HSE06's was relaxed in r²SCAN with the hybrid's change in the forces and stress added, as found in a supercell of 64 atoms.", "Its harmonic force constants come from moving each atom by ±0.02 Å, in r²SCAN in a supercell of 216 atoms. HSE06's and PBEsol's are those, plus the method's own difference from r²SCAN in 64 atoms. Each supercell has one k-point, away from Γ, and a cutoff of 420 eV. The host's In has its d shell in the PAW core. The dipoles' long-range part has VASP's Born charges in PBEsol, and the electronic permittivity in HSE06 from our DFT code. It's multiplied by 1.01 in HSE06 and 0.86 in PBEsol, as fitted to their distant force constants.", "Its third- and fourth-order constants were fitted to the forces in small, randomly shaken supercells, in r²SCAN and in PBEsol. HSE06 has no fit of its own. It takes r²SCAN's, with the third order multiplied by 1.03, the ratio of the two methods' cubic forces in one shaken supercell.", "The conductivity is the lattice's alone, with three-phonon, four-phonon and natural isotope scattering, and is a mean over directions unless one is named. Relaxation times were summed over a mesh of 29,791 wavevectors, except in the three lowest branches, which our own script summed over 6,000 distinct ones that crowd towards Γ. There the three- and four-phonon rates are interpolated, with the three-phonon ones near Γ calculated on meshes two and four times as fine. For longer waves than were calculated, both are taken to fall as the square of the frequency. What the full solution of the Boltzmann equation adds to the relaxation times' result was taken from a mesh of 9,261 wavevectors, and the tunnelling between branches was added."], "known_error": "This method missed our pass mark against measurements at 300 K. For 11 impurities that give few free carriers, r²SCAN's added thermal resistivity is typically off by a factor of 1.6, either way, where the mark was 1.5. The worst three are off by 2.5 to 3, and the conductivity itself typically by 22%. Of 21 pairs of their samples that differ clearly, 15 are in the right order. A twelfth impurity gave no result. It's much worse for dopants that give free carriers. For five in Si, 3C-SiC and GaN, the measured added resistivity is typically four times r²SCAN's, and can be far more, probably because the carriers' own scattering is left out. So these values aren't those of a crystal with that many free carriers. The change in the force constants is cut off beyond the nearest atoms, in every method alike. Against r²SCAN's own forces for a frozen sound wave, on ten dopants, that put the bonds' part of the scattering off by about 10% in the middle of the acoustic band, and by a typical factor of 1.5 (2.7 at worst) at the lowest frequencies tested, either way. Against published calculations of 12 defects, r²SCAN's added resistivity is within 40% for nine. For three shallow dopants it's about two to four times smaller than theirs, which we haven't explained."}, "results": {"r²SCAN": {"mean_conductivity_at_300_K_without_free_carriers_W_per_m_K": {"pure": 25.3, "1e17 per cm³": 25.3, "1e18 per cm³": 25.1, "1e19 per cm³": 23.8, "1e20 per cm³": 17.4, "1e21 per cm³": 8.41}, "defects_per_cm3_that_lower_it_by": {"a tenth": 1.9e+19, "half": 3e+20}, "with_1e20_defects_per_cm3": {"fall_at_300_K_percent": 31, "added_thermal_resistivity_at_300_K_m_K_per_kW": 18, "conductivity_at_300_K_with_part_of_the_scattering_W_per_m_K": {"the change of mass alone": 21.9, "the change of the bonds alone": 18.7}, "other_conductivities_W_per_m_K": {"at 200 K": {"pure": 42.9, "with_defects": 25.0}, "at 400 K": {"pure": 17.5, "with_defects": 13.2}, "at 600 K": {"pure": 10.3, "with_defects": 8.64}, "with boundaries that limit free paths to 20 nm, at 300 K": {"pure": 3.37, "with_defects": 2.78}, "with boundaries that limit free paths to 100 nm, at 300 K": {"pure": 7.73, "with_defects": 5.61}, "with boundaries that limit free paths to 1000 nm, at 300 K": {"pure": 16.4, "with_defects": 10.7}}, "below_which_half_of_the_heat_is_carried_by_relaxation_times_at_300_K": {"frequency_THz": {"pure": 1.1}, "free_path_nm": {"pure": 420}}, "mean_scattering_rates_of_phonons_at_300_K_per_ns": {"0.5 THz": {"by_the_defects": 0.12, "by_their_mass_alone": 0.019, "by_their_bonds_alone": 0.096, "in_the_pure_crystal": 2.8}, "1 THz": {"by_the_defects": 3.4, "by_their_mass_alone": 0.43, "by_their_bonds_alone": 2.6, "in_the_pure_crystal": 5.0}, "1.5 THz": {"by_the_defects": 24, "by_their_mass_alone": 5.5, "by_their_bonds_alone": 21, "in_the_pure_crystal": 29}, "2 THz": {"by_the_defects": 69, "by_their_mass_alone": 22, "by_their_bonds_alone": 51, "in_the_pure_crystal": 100}}}, "lowest_resonance": {"frequency_THz": 2.3}, "the_guest's_neighbours": [{"to": "4 As", "distance_Å": 2.45, "stretching_constant_eV_per_Å2": 5.3}], "In's_neighbours_in_the_pure_crystal": [{"to": "4 As", "distance_Å": 2.65, "stretching_constant_eV_per_Å2": 5.2}], "principal_stiffnesses_against_moving_that_atom_alone_eV_per_Å2": {"Cr": [9.6, 9.6, 9.6], "In in the pure crystal": [8.2, 8.2, 8.2]}}, "HSE06": {"mean_conductivity_at_300_K_without_free_carriers_W_per_m_K": {"pure": 28.4, "1e17 per cm³": 28.4, "1e18 per cm³": 28.2, "1e19 per cm³": 26.3, "1e20 per cm³": 18.0, "1e21 per cm³": 8.29}, "defects_per_cm3_that_lower_it_by": {"a tenth": 1.4e+19, "half": 2.2e+20}, "with_1e20_defects_per_cm3": {"fall_at_300_K_percent": 37, "added_thermal_resistivity_at_300_K_m_K_per_kW": 20, "conductivity_at_300_K_with_part_of_the_scattering_W_per_m_K": {"the change of mass alone": 24.7, "the change of the bonds alone": 19.3}, "other_conductivities_W_per_m_K": {"at 200 K": {"pure": 47.7, "with_defects": 25.5}, "at 400 K": {"pure": 19.9, "with_defects": 14.0}, "at 600 K": {"pure": 11.9, "with_defects": 9.38}, "with boundaries that limit free paths to 20 nm, at 300 K": {"pure": 3.5, "with_defects": 2.82}, "with boundaries that limit free paths to 100 nm, at 300 K": {"pure": 8.21, "with_defects": 5.66}, "with boundaries that limit free paths to 1000 nm, at 300 K": {"pure": 18.0, "with_defects": 10.9}}, "below_which_half_of_the_heat_is_carried_by_relaxation_times_at_300_K": {"frequency_THz": {"pure": 1.1}, "free_path_nm": {"pure": 470}}, "mean_scattering_rates_of_phonons_at_300_K_per_ns": {"0.5 THz": {"by_the_defects": 0.12, "by_their_mass_alone": 0.016, "by_their_bonds_alone": 0.1, "in_the_pure_crystal": 2.5}, "1 THz": {"by_the_defects": 3.4, "by_their_mass_alone": 0.35, "by_their_bonds_alone": 2.8, "in_the_pure_crystal": 4.1}, "1.5 THz": {"by_the_defects": 26, "by_their_mass_alone": 4.0, "by_their_bonds_alone": 23, "in_the_pure_crystal": 23}, "2 THz": {"by_the_defects": 66, "by_their_mass_alone": 24, "by_their_bonds_alone": 43, "in_the_pure_crystal": 88}}}, "lowest_resonance": "none up to 2.9 THz, below which over 90% of the pure crystal's heat is carried", "the_guest's_neighbours": [{"to": "4 As", "distance_Å": 2.49, "stretching_constant_eV_per_Å2": 4.6}], "In's_neighbours_in_the_pure_crystal": [{"to": "4 As", "distance_Å": 2.65, "stretching_constant_eV_per_Å2": 5.3}], "principal_stiffnesses_against_moving_that_atom_alone_eV_per_Å2": {"Cr": [8.4, 8.4, 8.4], "In in the pure crystal": [8.4, 8.4, 8.4]}}, "PBEsol": {"mean_conductivity_at_300_K_without_free_carriers_W_per_m_K": {"pure": 21.6, "1e17 per cm³": 21.5, "1e18 per cm³": 21.4, "1e19 per cm³": 20.2, "1e20 per cm³": 14.8, "1e21 per cm³": 7.44}, "defects_per_cm3_that_lower_it_by": {"a tenth": 1.8e+19, "half": 3.2e+20}, "with_1e20_defects_per_cm3": {"fall_at_300_K_percent": 31, "added_thermal_resistivity_at_300_K_m_K_per_kW": 21, "conductivity_at_300_K_with_part_of_the_scattering_W_per_m_K": {"the change of mass alone": 18.7, "the change of the bonds alone": 15.7}, "other_conductivities_W_per_m_K": {"at 200 K": {"pure": 37.1, "with_defects": 21.6}, "at 400 K": {"pure": 14.6, "with_defects": 11.0}, "at 600 K": {"pure": 8.51, "with_defects": 7.15}, "with boundaries that limit free paths to 20 nm, at 300 K": {"pure": 3.21, "with_defects": 2.61}, "with boundaries that limit free paths to 100 nm, at 300 K": {"pure": 7.06, "with_defects": 5.03}, "with boundaries that limit free paths to 1000 nm, at 300 K": {"pure": 14.2, "with_defects": 9.23}}, "below_which_half_of_the_heat_is_carried_by_relaxation_times_at_300_K": {"frequency_THz": {"pure": 1.0}, "free_path_nm": {"pure": 360}}, "mean_scattering_rates_of_phonons_at_300_K_per_ns": {"0.5 THz": {"by_the_defects": 0.17, "by_their_mass_alone": 0.022, "by_their_bonds_alone": 0.14, "in_the_pure_crystal": 3.2}, "1 THz": {"by_the_defects": 5.4, "by_their_mass_alone": 0.58, "by_their_bonds_alone": 4.4, "in_the_pure_crystal": 7.5}, "1.5 THz": {"by_the_defects": 41, "by_their_mass_alone": 10, "by_their_bonds_alone": 40, "in_the_pure_crystal": 40}, "2 THz": {"by_the_defects": 68, "by_their_mass_alone": 23, "by_their_bonds_alone": 43, "in_the_pure_crystal": 110}}}, "lowest_resonance": {"frequency_THz": 2.2}, "the_guest's_neighbours": [{"to": "4 As", "distance_Å": 2.4, "stretching_constant_eV_per_Å2": 5.9}], "In's_neighbours_in_the_pure_crystal": [{"to": "4 As", "distance_Å": 2.65, "stretching_constant_eV_per_Å2": 5.2}], "principal_stiffnesses_against_moving_that_atom_alone_eV_per_Å2": {"Cr": [10.6, 10.6, 10.6], "In in the pure crystal": [7.9, 7.9, 7.9]}}}, "agreement": "At 300 K, 1e20 of these defects per cm³ lower the mean conductivity by 31% in r²SCAN, 37% in HSE06 and 31% in PBEsol. So the methods agree closely on the added resistivity, whose largest value is 1.17 times the smallest. Beside that of the In that it replaces, the guest's mean stiffness is 18% higher in r²SCAN, the same in HSE06 and 35% higher in PBEsol. In every method the change of the bonds alone scatters more than that of mass. The lowest resonance is at 2.3 THz in r²SCAN and 2.2 THz in PBEsol, but HSE06 has none in the range that was searched.", "structure": {"host": {"cell_in_Å": {"r²SCAN": {"a": 6.131}, "HSE06": {"a": 6.109}, "PBEsol": {"a": 6.123}}, "sites_in_r²SCAN": [["In", "4a", 0.0, 0.0, 0.0], ["As", "4c", 0.25, 0.25, 0.25]], "starting_structure": "a measured one from the Crystallography Open Database"}, "the_guest's_place_in_r²SCAN_as_fractions_of_the_cell": [0.0, 0.0, 0.0], "nearby_atoms_in_r²SCAN_in_Å_from_the_guest_with_x_along_a_and_y_in_the_plane_of_a_and_b": [["Cr", 0.0, 0.0, 0.0], ["As", 1.42, 1.42, 1.42], ["As", -1.42, -1.42, 1.42], ["As", -1.42, 1.42, -1.42], ["As", 1.42, -1.42, -1.42], ["In", 3.04, 3.04, -0.01], ["In", -3.04, -3.04, -0.01], ["In", -3.04, -0.01, -3.04], ["In", 0.01, 3.04, -3.04], ["In", 3.04, -0.01, 3.04], ["In", 0.01, -3.04, 3.04], ["In", 3.04, -3.04, 0.01], ["In", -0.01, -3.04, -3.04], ["In", 3.04, 0.01, -3.04], ["In", -3.04, 3.04, 0.01], ["In", -3.04, 0.01, 3.04], ["In", -0.01, 3.04, 3.04]]}, "notes": {"on all the methods": ["These values are for this defect alone, spread at random, with no clusters or precipitates. The higher concentrations may be far more than the crystal can dissolve.", "A charged defect comes with free carriers or with other defects that balance its charge, and their own scattering is left out, as is any heat that carriers conduct. For a shallow dopant, the free carriers can scatter more than the dopant does.", "The charge's pull on the ions is included only within the supercell. In 16 tests in r²SCAN, carrying it on to 11 Å by Coulomb's law typically raised the added resistivity by about 10% (from −4 to +21%), so it's probably a little low here, unless other charges screen that pull. The rates at the lowest frequencies typically rose by half, and at most nearly threefold, while some others fell. In 56 more tests it moved the lowest resonance by over 10% in about a tenth, and at most by a factor of two.", "Scattering by the defect's spin, or by its hopping between equivalent distortions, is left out.", "Spin–orbit coupling is left out.", "In r²SCAN, the added resistivity at 1e20 per cm³ changes by 1.7% without the finest mesh of wavevectors, by relaxation times, and by 3.9% if the second neighbours' own force constants come from the strain alone.", "The pure crystal's band gap closes, or nearly so, at Γ in r²SCAN and PBEsol. The supercells' k-points avoid Γ, and have a gap.", "The pure crystal's own force constants and scattering rates were calculated once beforehand, in 125 core-hours, which the runs below leave out.", "VASP prints its BRMIX warning once in a charged cell's first, rough run, since that starts from neutral atoms' density. That one is harmless."], "on r²SCAN": ["Left free, it lost some of the symmetry of r²SCAN's structure in the small supercell, but gained only 1 meV by that. The single k-point lacks that symmetry too and is the likely cause, so it was relaxed again with the symmetry held, and that is the structure used."], "on PBEsol": ["Its highest filled level lies only 0.32 eV below the lowest empty one of that spin. The force constants are sensitive to that gap, and phonons may also scatter by exciting the electrons, which is left out."]}, "run_times": ["r²SCAN relaxation in VASP, 12 runs (64 to 216 atoms): 1,323 to 12,278 s each on 32 vCPUs (AMD EPYC, Intel Xeon).", "r²SCAN relaxation in VASP (64 atoms): 266 s on 16 vCPUs (AMD EPYC).", "r²SCAN force constants in VASP (64 atoms): 2,107 s on 16 vCPUs (AMD EPYC).", "the change in the force constants, and the supercell's stability, 4 runs: 1 to 2 s each on 4 vCPUs (AMD EPYC, Intel Xeon).", "r²SCAN force constants in VASP, 2 runs (216 atoms): 5,026 to 5,264 s each on 32 vCPUs (AMD EPYC, Intel Xeon).", "the T-matrix, and the Boltzmann equation in phono3py, 3 runs: 447 to 476 s each on 16 vCPUs (AMD EPYC).", "the scattering's phase shifts, for any resonances, 3 runs: 79 to 97 s each on 16 vCPUs (AMD EPYC, Intel Xeon).", "HSE06 relaxation in VASP (64 atoms): 1,578 s on 32 vCPUs (Intel Xeon).", "HSE06 single point, with the orbitals' phases, in VASP (64 atoms): 313 s on 32 vCPUs (AMD EPYC).", "HSE06 force constants in VASP (64 atoms): 2,847 s on 32 vCPUs (AMD EPYC).", "PBEsol relaxation in VASP, 3 runs (64 atoms): 171 to 1,530 s each on 16 vCPUs (AMD EPYC, Intel Xeon).", "PBEsol force constants in VASP (64 atoms): 850 s on 16 vCPUs (Intel Xeon)."]}